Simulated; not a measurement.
{"formula": "Ba5SrO6", "space_group": "C2/m", "property": "band gap", "method": {"name": "HSE06, without phonons or spin–orbit coupling, but for the values that name the coupling", "program": "dft", "known_error": "In our tests on 150 semiconductors to which it gave 1 to 4 eV, HSE06 missed the measured gap by 0.3 eV on average, and was up to about 1 eV too narrow in ionic ones."}, "notes": ["Coordinates of k are in the reciprocal axes of the conventional cell."], "structure": {"cell": {"a": 6.717, "b": 11.636, "c": 6.706, "beta": 109.49}, "sites": [["Ba", "2a", 0, 0, 0], ["Ba", "4g", 0, 0.3355, 0], ["Ba", "4h", 0, 0.1672, 0.5], ["Sr", "2d", 0, 0.5, 0.5], ["O", "4i", 0.2611, 0, 0.7451], ["O", "8j", 0.2415, 0.3398, 0.7441]], "relaxed_in": "r²SCAN", "starting_structure": "a calculated one from the Alexandria database"}, "values": {"band_gap_eV": 3.48, "gap_type": "direct", "valence_top_at": "zone-boundary point k = (0, 1, 0)", "conduction_bottom_at": "zone-boundary point k = (0, 1, 0)", "least_direct_gap_eV": 3.48, "band_gap_with_spin_orbit_eV": 3.45}, "ground_state": {"method": "r²SCAN", "program": "dft", "energy_above_hull_meV_per_atom": 13, "band_gap_eV": 2.52, "magnetic_order": "none"}, "notes_on_the_results": {"notes": ["The gap with spin–orbit coupling is HSE06's, less the 0.03 eV that the coupling takes from the gap in r²SCAN on this structure."]}, "run_times": {"this_property": ["HSE06 single point with band energies (12 atoms, 36 k-points, bands at 1 k-point): 32 s on 16 vCPUs (AMD EPYC).", "r²SCAN+SOC single point with band energies (12 atoms, 36 k-points, with a search for the band edges): 2.0 min on 16 vCPUs (AMD EPYC).", "Together these used 41 vCPU-minutes.", "Of these, the runs added for a study of the band edges with spin–orbit coupling used 33 vCPU-minutes."]}}